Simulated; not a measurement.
{"formula": "PbBrF", "space_group": "P4/nmm", "property": "relaxed structure and ground state", "method": {"name": "PBE0", "program": "dft", "in_general": "The crystal is relaxed with density functional theory in a plane-wave PAW code, using PBE0, a hybrid functional with a quarter of exact exchange, with spin. DFT starts from a learned potential's guess (PET-MAD or PET-OMat) where that lies near the starting structure, and from the starting structure too where the guess goes far. A few collinear magnetic orders are tried wherever a moment survives, and the relaxation keeps the starting symmetry unless such an order lowers it. All this is at 0 K, for perfectly ordered crystals, without zero-point energy, spin–orbit coupling, a Hubbard U or long-range dispersion forces. Here r²SCAN relaxes each crystal first and searches its magnetic orders. PBE0 then relaxes it again on a coarser k-mesh, and its energy is corrected to the usual mesh by the change that r²SCAN shows between the two. In HSE06, where we tested it, that leaves an error of about 2 meV per atom in an insulator, and up to 20 in a metal. Where both functionals give a crystal no moments and a gap of over 0.15 eV, and r²SCAN shows that the coarser mesh displaces its structure, that is corrected in the same way.", "caveats": ["PBE0 is meant for wide gaps. In our tests, those that it put under 5 eV were 0.5 eV too wide on average, though ZnO's and AgCl's were a little too narrow.", "Spin–orbit coupling, which is left out, may narrow this gap. In our tests on 186 insulators with lead, pooled over methods from PBE and r²SCAN to hybrids and G₀W₀, it took 0.3 eV off the gap in the median, and up to 1.4."]}, "structure": {"origin_choice": 2, "cell": {"a": 4.163, "c": 7.939}, "sites": [["Pb", "2c", 0.25, 0.25, 0.1863], ["Br", "2c", 0.25, 0.25, 0.6562], ["F", "2a", 0.75, 0.25, 0]], "relaxed_in": "PBE0", "starting_structure": "a measured one from the Crystallography Open Database", "before_relaxation": {"space_group": "P4/nmm", "origin_choice": 2, "cell": {"a": 4.18, "c": 7.59}, "sites": [["Pb", "2c", 0.25, 0.25, 0.195], ["Br", "2c", 0.25, 0.25, 0.65], ["F", "2a", 0.75, 0.25, 0]]}}, "values": {"volume_Å3_per_atom": 22.93, "density_g_per_cm3": 7.39, "formation_energy_eV_per_atom": -1.74, "band_gap_eV": 4.25, "least_direct_gap_eV": 4.25, "magnetic_order": "none"}, "measured": ["Measured at an unlisted temperature: a = 4.180 Å and c = 7.590 Å (Bannister, Mineralogical Magazine and Journal of the Mineralogical Society, 1935; COD 9011785). Cells that old were often given in kX units, and so may be 0.2% too short. The relaxed volume is 3.8% larger. In the measured cell, the relaxed fractional coordinates put every atom within 0.07 Å of its measured place."], "notes_on_the_results": {"notes": ["Relaxed PbBrF: space group P4/nmm, 6 atoms in the primitive cell, 22.93 Å³ per atom, 7.39 g/cm³", "Neighbours: Pb has 4 F at 2.55 Å and 5 Br (4 at 3.20 and 1 at 3.73 Å) [1 more Br at 4.21 Å]. Br has 5 Pb (4 at 3.20 and 1 at 3.73 Å). F has 4 Pb at 2.55 Å.", "The strongest bonds, judged by their lengths, form layers, and the shortest contact between those is Pb–Br at 3.73 Å.", "Formation energy: −1.740 eV per atom, from fcc Pb (space group Fm-3m), solid Br₂ (space group Cmce) and F₂ molecules.", "Magnetism: no moments.", "r²SCAN had relaxed the crystal to 22.53 Å³ per atom.", "Band gap (PBE0): 4.25 eV, direct, at Z. Spin–orbit coupling, which is left out, may narrow this gap. In our tests on 186 insulators with lead, pooled over methods from PBE and r²SCAN to hybrids and G₀W₀, it took 0.3 eV off the gap in the median, and up to 1.4. On this structure r²SCAN's gap is 2.99 eV, and direct. PBE0 is meant for wide gaps. In our tests, those that it put under 5 eV were 0.5 eV too wide on average, though ZnO's and AgCl's were a little too narrow."]}, "run_times": {"this_calculation": ["r²SCAN single point, 3 runs (6 atoms): from 3 s (32 k-points) to 8 s (64 k-points, spin-polarised) on 4 vCPUs (AMD EPYC), summing to 15 s.", "r²SCAN relaxation, 2 runs (6 atoms): 7 s (294 k-points, 3 steps) and 8 s (64 k-points, 6 steps) on 4 vCPUs (AMD EPYC).", "PBE0 relaxation (6 atoms, 32 k-points, 7 steps): 89 s on 16 vCPUs (Intel Xeon).", "r²SCAN single point with band energies, 3 runs (6 atoms, 64 k-points): from 4 s (bands at 64 k-points) to 5 s (bands at 13 k-points) on 4 vCPUs (AMD EPYC), summing to 14 s.", "PBE0 single point with band energies (6 atoms, 64 k-points, bands at 2 k-points): 18 s on 16 vCPUs (AMD EPYC).", "Together these used 31 vCPU-minutes."]}}